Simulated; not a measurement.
{"material": "amorphous SiO₂/largely crystalline HfO₂ with an oxide layer of 75% Ge and 25% Mg", "family": "dipole layers between amorphous silica and largely crystalline hafnia", "design": {"dopant": "Mg", "codopant": "Ge", "share": 75}, "added_cations_1e14_per_cm2": {"Ge": 5.44, "Mg": 1.81}, "method": "Learned potentials made this structure. NEP89 quenched the two films, and PET-MAD relaxed them, and then, with every mass set to 25 u, melted the middle of the stack at 5000 K, held it at 3200 K for 4.5 ps, cooled it to 1400 K in 9 ps and then to 100 K, and relaxed it. r²SCAN at 500 eV (PAW, Γ point, dipole correction) then relaxed it for up to 12 steps, towards 0.12 eV/Å. Atoms tagged 0 stayed where the potentials put them, and those tagged 2 moved as one body. The undoped stacks' and crystalline oxides' values were calculated beforehand in the DFT code, with the same PAW files. A threshold shift is the vacuum step of a blank, which is the same stack with a layer of HfO₂, less this stack's.", "check_against_measurements": "This method missed its check: for six elements, differences between mean shifts were 0.32 V off, where 0.25 was allowed and predicting no change gives 0.44. That supports a large change's direction, and not its size. The other quantities are unchecked. No measured shift was compared for Ge.", "limits": "There is no silicon channel, gate metal or fixed charge, and the layer was put at the interface by hand. The potentials have no explicit long-range electrostatics. PET-MAD's energies favour large dipoles more than r²SCAN's do, so it probably exaggerates differences between layers. The slab's free faces can set its gap. The melt's height is fixed by an assumed volume for each oxide, which the added thickness mostly repeats.", "note": "This is one small glass. Its step scatters from glass to glass by 0.6 to 1.2 V, depending on the layer, so only the mean of many is a prediction. A state's shares are as the DFT code divides it among the atoms, and another division would give other shares.", "zero_of_the_shifts": "The blank only adds HfO₂ to HfO₂, which should shift nothing, yet its vacuum step lies 0.26 ± 0.05 V from that of the stack with no layer, for an unknown cause. So the zero of these shifts is unsure by about that much, and those from the blank were mostly more negative than the measured ones. This layer's mean shift is negative from the blank and positive from the stack with no layer, so the calculation doesn't show which way it moves a threshold.", "threshold_shift_of_all_cells_V": {"mean": -0.193, "standard_error": 0.07, "cells": 127, "mean_from_the_stack_with_no_layer": 0.063}, "r2SCAN": {"vacuum_step_hafnia_less_silica_eV": -2.009, "slab_gap_eV": 3.689, "highest_filled_state_shares": {"O": 0.94, "Si": 0.01, "Hf": 0.02, "Ge": 0.02, "Mg": 0.01}, "lowest_empty_state_shares": {"O": 0.45, "Si": 0.0, "Hf": 0.46, "Ge": 0.08, "Mg": 0.01}, "threshold_shift_V": 0.218, "largest_force_left_eV_per_angstrom": 0.068, "dopants": {"Ge": {"effective_coordination_number": 4.47, "oxygen_bond_angstrom": 1.815, "share_of_its_oxygens_on_Si": 0.28, "share_of_its_oxygens_on_Hf": 0.6}, "Mg": {"effective_coordination_number": 3.94, "oxygen_bond_angstrom": 2.02, "share_of_its_oxygens_on_Si": 0.29, "share_of_its_oxygens_on_Hf": 0.57}}, "Si_O_Si_bridges": 43, "oxygens_on_one_Si": 10, "O_O_bonds": 0}, "structure_from_the_learned_potentials": {"cell_angstrom": [10.5, 10.5, 29.0], "elements": "O O Si O Si O Si O O O O Si O Si O O Si O O O O O O Si O O O O Si O O O Si Si Si O O Si O O Si O Si O O Si Si O O Si O Si Si O Si Si O O O O O O O O O O O Si O O Si Si Hf O O Hf O Hf Hf O O O O O O Hf O Hf O O O O O Hf Hf O Hf Hf O O Hf Hf O O Hf Hf Hf O O Hf O Hf O O O O O O Hf Hf O O O Hf O Hf O O O O O O O O O O O O Hf O O O Hf Hf Ge O O O Mg O Ge Ge O O Ge O O O O O Ge O O O Mg Ge", "tags": "1110001100010010101011111100111101111010010011000101000010111001101101012222221122122222112122221221112112112121112222121212112111211111211211211111111111111111111111", "positions_angstrom": [[7.334, 3.051, 10.481], [3.146, 5.834, 10.086], [0.345, 6.124, 10.995], [10.055, 2.446, 9.066], [4.059, 4.326, 6.116], [10.076, 6.903, 7.907], [3.012, 6.64, 11.482], [6.122, 0.994, 11.363], [9.13, 8.247, 6.029], [6.52, 6.773, 7.87], [8.006, 0.011, 5.961], [4.458, 8.973, 10.724], [5.602, 4.932, 6.05], [1.937, 6.441, 5.808], [0.876, 7.217, 9.862], [5.473, 0.71, 6.698], [5.547, 6.087, 13.36], [7.048, 4.171, 8.102], [6.799, 6.464, 12.35], [9.766, 10.467, 7.814], [8.658, 0.717, 10.362], [5.437, 8.059, 9.841], [4.122, 10.301, 9.874], [4.061, 1.324, 9.37], [4.991, 4.314, 9.737], [9.44, 6.478, 11.698], [3.003, 5.303, 5.27], [2.064, 6.485, 7.433], [8.331, 8.797, 14.171], [0.908, 3.807, 17.111], [2.071, 3.631, 9.275], [5.058, 9.314, 12.212], [3.913, 1.186, 6.542], [8.042, 7.267, 11.646], [6.257, 3.381, 9.303], [6.84, 9.222, 14.662], [1.556, 6.257, 12.077], [9.46, 9.825, 6.324], [4.158, 6.376, 12.598], [7.665, 1.368, 8.155], [1.809, 9.397, 6.065], [7.902, 7.68, 10.068], [6.841, 5.403, 7.047], [6.835, 9.361, 8.074], [8.264, 8.572, 12.585], [0.683, 3.174, 9.97], [6.793, 7.977, 8.929], [0.389, 10.054, 5.54], [3.007, 0.001, 5.832], [5.579, 8.532, 15.456], [3.948, 2.685, 5.823], [3.448, 4.532, 9.202], [1.074, 7.456, 8.268], [0.328, 6.162, 5.503], [9.141, 1.09, 8.83], [9.542, 6.713, 6.381], [2.668, 1.296, 17.972], [3.537, 4.511, 7.596], [5.424, 2.036, 8.893], [3.118, 9.167, 17.684], [0.106, 4.585, 10.526], [3.166, 1.264, 7.988], [1.465, 8.93, 7.628], [1.046, 2.002, 11.075], [3.093, 8.191, 11.039], [2.218, 7.992, 5.303], [1.146, 8.866, 19.586], [7.619, 1.628, 11.283], [8.254, 5.712, 6.267], [3.58, 2.224, 10.643], [6.946, 0.243, 7.204], [2.48, 2.067, 11.848], [9.924, 8.842, 23.293], [2.92, 2.345, 21.724], [8.169, 4.749, 23.72], [8.172, 0.934, 22.205], [9.918, 2.347, 21.721], [4.671, 0.934, 22.208], [2.898, 7.946, 19.53], [8.461, 1.194, 20.069], [2.92, 7.592, 21.708], [1.172, 9.986, 23.725], [1.326, 10.36, 15.847], [8.175, 9.991, 23.726], [9.922, 5.065, 21.905], [6.422, 8.843, 23.297], [6.42, 10.319, 21.915], [1.173, 6.18, 22.188], [5.742, 6.958, 14.844], [5.443, 1.335, 13.993], [4.668, 9.99, 23.73], [8.166, 8.86, 19.342], [9.927, 7.593, 21.705], [2.922, 3.598, 23.306], [6.421, 3.601, 23.301], [8.169, 2.305, 23.677], [4.64, 5.34, 18.236], [9.92, 3.599, 23.303], [9.923, 10.319, 21.909], [4.971, 4.494, 16.499], [4.655, 0.114, 18.015], [4.981, 2.82, 15.25], [4.673, 2.303, 23.681], [6.608, 0.656, 18.51], [6.366, 7.873, 19.566], [1.172, 0.934, 22.203], [8.574, 0.105, 18.119], [1.211, 6.405, 20.116], [1.172, 7.544, 23.663], [10.051, 7.765, 19.378], [1.172, 4.743, 23.721], [1.387, 5.13, 18.492], [0.02, 2.326, 14.903], [4.013, 8.958, 15.038], [6.422, 5.066, 21.9], [8.174, 7.55, 23.659], [6.417, 2.345, 21.721], [2.923, 5.063, 21.907], [2.66, 2.327, 19.675], [8.172, 6.183, 22.186], [3.248, 4.077, 18.956], [4.673, 4.747, 23.722], [8.211, 6.272, 19.926], [2.921, 8.841, 23.296], [10.094, 1.558, 18.09], [8.51, 1.806, 14.741], [1.167, 2.3, 23.678], [4.675, 6.496, 20.073], [5.716, 8.964, 17.014], [6.225, 4.1, 18.947], [6.424, 7.596, 21.707], [4.73, 9.069, 19.616], [0.854, 3.605, 19.769], [8.216, 0.658, 16.313], [7.122, 3.051, 15.347], [8.238, 1.768, 12.768], [4.675, 7.55, 23.659], [9.825, 9.111, 17.436], [6.659, 2.282, 19.656], [2.922, 10.318, 21.912], [6.391, 6.487, 18.114], [2.934, 6.503, 18.034], [4.672, 6.182, 22.186], [1.207, 1.896, 16.69], [7.794, 5.084, 18.611], [2.642, 2.78, 15.35], [4.893, 1.472, 16.645], [4.625, 1.479, 19.896], [9.972, 5.894, 15.996], [8.283, 5.127, 16.924], [4.942, 0.521, 12.592], [10.38, 9.045, 15.756], [0.536, 5.038, 14.584], [8.527, 3.508, 19.376], [2.564, 9.032, 16.042], [1.008, 1.21, 20.189], [9.114, 7.676, 15.124], [10.422, 6.433, 17.905], [2.258, 3.358, 12.822], [9.468, 9.979, 14.461], [1.352, 3.583, 14.347], [1.267, 7.891, 15.645], [5.627, 4.607, 13.939], [3.148, 0.802, 12.62], [6.72, 5.024, 15.699], [10.022, 2.37, 19.783]]}, "structure_after_r2SCAN": {"cell_angstrom": [10.5, 10.5, 29.0], "elements": "O O Si O Si O Si O O O O Si O Si O O Si O O O O O O Si O O O O Si O O O Si Si Si O O Si O O Si O Si O O Si Si O O Si O Si Si O Si Si O O O O O O O O O O O Si O O Si Si Hf O O Hf O Hf Hf O O O O O O Hf O Hf O O O O O Hf Hf O Hf Hf O O Hf Hf O O Hf Hf Hf O O Hf O Hf O O O O O O Hf Hf O O O Hf O Hf O O O O O O O O O O O O Hf O O O Hf Hf Ge O O O Mg O Ge Ge O O Ge O O O O O Ge O O O Mg Ge", "tags": "1110001100010010101011111100111101111010010011000101000010111001101101012222221122122222112122221221112112112121112222121212112111211111211211211111111111111111111111", "positions_angstrom": [[7.368, 3.053, 10.46], [3.216, 5.871, 10.057], [0.428, 6.128, 10.983], [10.055, 2.446, 9.066], [4.059, 4.326, 6.116], [10.076, 6.903, 7.907], [3.105, 6.672, 11.456], [6.188, 1.012, 11.376], [9.13, 8.247, 6.029], [6.52, 6.773, 7.87], [8.006, 0.011, 5.961], [4.516, 8.991, 10.724], [5.602, 4.932, 6.05], [1.937, 6.441, 5.808], [0.918, 7.228, 9.858], [5.473, 0.71, 6.698], [5.734, 6.325, 13.276], [7.048, 4.171, 8.102], [6.936, 6.748, 12.254], [9.766, 10.467, 7.814], [8.678, 0.691, 10.345], [5.489, 8.023, 9.894], [4.221, 10.282, 9.814], [4.105, 1.302, 9.327], [5.005, 4.293, 9.756], [9.527, 6.512, 11.674], [3.003, 5.303, 5.27], [2.064, 6.485, 7.433], [8.759, 9.044, 13.972], [1.459, 4.057, 16.951], [2.089, 3.644, 9.298], [5.11, 9.368, 12.201], [3.913, 1.186, 6.542], [8.223, 7.435, 11.544], [6.273, 3.378, 9.298], [7.273, 9.466, 14.477], [1.656, 6.26, 12.046], [9.46, 9.825, 6.324], [4.289, 6.461, 12.56], [7.665, 1.368, 8.155], [1.809, 9.397, 6.065], [8.012, 7.77, 9.971], [6.841, 5.403, 7.047], [6.835, 9.361, 8.074], [8.609, 8.758, 12.406], [0.694, 3.178, 9.972], [6.793, 7.977, 8.929], [0.389, 10.054, 5.54], [3.007, 0.001, 5.832], [5.999, 8.82, 15.276], [3.948, 2.685, 5.823], [3.472, 4.535, 9.202], [1.074, 7.456, 8.268], [0.328, 6.162, 5.503], [9.141, 1.09, 8.83], [9.542, 6.713, 6.381], [3.222, 1.595, 17.765], [3.537, 4.511, 7.596], [5.451, 2.039, 8.864], [3.617, 9.469, 17.494], [0.133, 4.59, 10.541], [3.166, 1.264, 7.988], [1.465, 8.93, 7.628], [1.072, 2.039, 11.109], [3.137, 8.229, 11.03], [2.218, 7.992, 5.303], [1.698, 9.142, 19.372], [7.677, 1.638, 11.258], [8.254, 5.712, 6.267], [3.621, 2.181, 10.59], [6.946, 0.243, 7.204], [2.547, 2.097, 11.802], [10.532, 9.135, 23.087], [3.529, 2.637, 21.519], [8.778, 5.041, 23.514], [8.781, 1.227, 21.999], [10.527, 2.64, 21.516], [5.28, 1.227, 22.002], [3.455, 8.232, 19.322], [9.05, 1.484, 19.879], [3.529, 7.885, 21.502], [1.78, 10.279, 23.519], [1.768, 10.646, 15.67], [8.784, 10.284, 23.52], [10.531, 5.358, 21.7], [7.031, 9.136, 23.091], [7.029, 10.612, 21.71], [1.782, 6.473, 21.982], [5.994, 7.243, 14.702], [5.486, 1.488, 13.92], [5.277, 10.283, 23.525], [8.75, 9.125, 19.195], [10.536, 7.886, 21.5], [3.531, 3.891, 23.1], [7.03, 3.894, 23.095], [8.778, 2.598, 23.471], [5.217, 5.642, 18.045], [10.529, 3.892, 23.098], [10.532, 10.612, 21.704], [5.521, 4.747, 16.359], [5.21, 0.397, 17.827], [5.388, 3.08, 15.08], [5.282, 2.596, 23.476], [7.18, 0.864, 18.379], [6.926, 8.174, 19.371], [1.781, 1.226, 21.998], [9.139, 0.361, 17.96], [1.822, 6.69, 19.906], [1.78, 7.837, 23.458], [10.615, 8.024, 19.182], [1.781, 5.035, 23.516], [1.973, 5.407, 18.28], [0.49, 2.576, 14.737], [4.472, 9.379, 14.882], [7.03, 5.359, 21.694], [8.783, 7.843, 23.453], [7.026, 2.638, 21.515], [3.532, 5.356, 21.702], [3.259, 2.624, 19.468], [8.781, 6.476, 21.98], [3.828, 4.385, 18.776], [5.282, 5.04, 23.516], [8.821, 6.531, 19.73], [3.53, 9.134, 23.09], [10.668, 1.811, 17.913], [8.987, 2.013, 14.561], [1.776, 2.592, 23.472], [5.272, 6.793, 19.88], [6.201, 9.232, 16.831], [6.793, 4.387, 18.786], [7.032, 7.888, 21.501], [5.284, 9.36, 19.43], [1.436, 3.91, 19.588], [8.747, 0.922, 16.168], [7.579, 3.256, 15.072], [8.401, 1.806, 12.688], [5.284, 7.842, 23.453], [10.332, 9.348, 17.226], [7.243, 2.555, 19.449], [3.53, 10.61, 21.706], [6.99, 6.779, 17.933], [3.516, 6.801, 17.816], [5.281, 6.474, 21.981], [1.732, 2.148, 16.521], [8.348, 5.361, 18.415], [3.135, 3.09, 15.173], [5.508, 1.844, 16.585], [5.205, 1.765, 19.709], [10.426, 6.19, 15.843], [8.79, 5.344, 16.71], [4.977, 0.576, 12.582], [10.837, 9.31, 15.529], [0.986, 5.311, 14.492], [9.095, 3.774, 19.157], [3.015, 9.342, 15.868], [1.613, 1.513, 19.987], [9.559, 7.942, 14.936], [10.969, 6.68, 17.716], [2.488, 3.488, 12.648], [9.903, 10.23, 14.236], [1.767, 3.85, 14.218], [1.75, 8.185, 15.422], [5.948, 4.841, 13.822], [3.182, 0.838, 12.615], [7.242, 5.189, 15.467], [10.614, 2.667, 19.58]]}, "run_times": ["melt and quench of 2 cells with the learned potential PET-MAD, 64 runs (166 atoms): 1,960 to 6,501 s each on 4 vCPUs (AMD EPYC, Intel Xeon).", "r²SCAN relaxation, 128 runs (166 atoms): 92 to 930 s each on 16 vCPUs (AMD EPYC, Intel Xeon).", "HSE06 single point, 4 runs (166 atoms): 463 to 975 s each on 16 vCPUs (AMD EPYC, Intel Xeon)."]}